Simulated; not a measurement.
{"formula": "In2GeTe4", "space_group": "I-4", "property": "band gap", "method": {"name": "HSE06, without phonons or spin–orbit coupling, but for the values that name the coupling", "program": "dft", "known_error": "In our tests on 150 semiconductors to which it gave 1 to 4 eV, HSE06 missed the measured gap by 0.3 eV on average, and was up to about 1 eV too narrow in ionic ones."}, "notes": ["HSE06's band edges were sought on its k-mesh, at points where the ground state's bands lie at or near their edges, and where its own levels pointed to a narrower gap. So a place that symmetry doesn't fix is usually taken from those bands, and is only rough.", "The change that spin–orbit coupling makes to the gap is from HSE06 made self-consistent with it.", "In our tests on 16 gaps under 4 eV, HSE06 with the coupling was 0.2 eV narrower than measured on average, and it can be 1 eV narrower in an ionic crystal.", "Coordinates of k are in the reciprocal axes of the conventional cell."], "values": {"band_gap_eV": 1.06, "gap_type": "indirect", "valence_top_at": "near k = (0.05, 0.37, 0)", "conduction_bottom_at": "near k = (0, 0, 0.71)", "least_direct_gap_eV": 1.68, "least_direct_gap_at": "near k = (0.42, 0.47, 0.5)", "band_gap_with_spin_orbit_eV": 1.01, "least_direct_gap_with_spin_orbit_eV": 1.51}, "structure": {"cell": {"a": 6.387, "c": 12.404}, "sites": [["In", "2a", 0, 0, 0], ["In", "2c", 0, 0.5, 0.25], ["Ge", "2b", 0, 0, 0.5], ["Te", "8g", 0.2203, 0.7337, 0.8598]], "relaxed_in": "r²SCAN+rVV10", "starting_structure": "a calculated one from the Open Quantum Materials Database"}, "ground_state": {"method": "r²SCAN+rVV10", "program": "dft", "energy_above_hull_meV_per_atom": 111, "band_gap_eV": 0.75, "band_gap_with_spin_orbit_eV": 0.71, "magnetic_order": "none"}, "run_times": {"this_property": ["HSE06 single point with band energies, 2 runs (7 atoms): 22 s (16 k-points, bands at 3 k-points) and 46 s (75 k-points, bands at 9 k-points) on 16 vCPUs (AMD EPYC).", "HSE06+SOC single point with band energies (7 atoms, 16 k-points, bands at 3 k-points): 2.2 min on 16 vCPUs (Intel Xeon).", "Together these used 54 vCPU-minutes."]}}